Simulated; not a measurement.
{"step": "CHCHCHCHCHO* → CHCCHCHCHO* + H*", "face": "Mo(110)", "about": "Part of a network of reactions for the thermal atomic layer deposition of Mo on itself. The slab was cut from the crystal at rev-vdW-DF2's lattice (a = 3.149 Å), and is 6.7 Å thick, with its lowest 50% of atoms held. In rev-vdW-DF2's tests of this slab with Cl, CO and an adatom, a finer k-mesh than the energies' moved an energy of adsorption by up to 0.03 eV (1.5%), a wider cell (where the site was the same) by 0.02 eV (0.8%), and more held layers by 0.02 eV (0.9%), where the percentages are of those energies' mean size. ", "method": "Plane-wave PAW DFT in our DFT code. rev-vdW-DF2 made the structures and vibrations, from starts that learned potentials proposed, and r²SCAN+rVV10, optB88-vdW and RPBE are single points on those structures. optB88-vdW is close kin to rev-vdW-DF2, so their agreement shows little, and RPBE has no dispersion, so it binds large fragments too weakly. A star marks what is adsorbed. Each fragment is alone in its cell on a clean face, where a film that grows is crowded and rough. Energies are electronic, with no zero-point energy unless they say so. The slab is Mo64, with its lowest 32 atoms held, in a cell of 1.12 nm² by 22.5 Å, with a dipole correction. Its k-mesh is 2×2 shifted for structures and 3×3 for energies, which are extrapolated from a Gaussian smearing of 0.2 eV. Each energy had a search for lower electronic states. rev-vdW-DF2's also tested for a magnet, and the other methods have spin only where it found one. Wavenumbers are with the slab held still, so by the reduced mass the stretch of a bond to one of its atoms is too low, by up to about half where that atom is much the lighter. Reactants and products are each at their lowest found, and apart, from runs that aren't among those timed here. Atoms count as bonded within 1.22 times the sum of their covalent radii plus 0.1 Å, and hollows of different stacking aren't told apart.", "search": "The learned potential PET-MAD began 18 scans and 40 guesses with the bonds half made, and refined the lowest, which it also tried at 24 other places. Another learned potential climbed from 32 copies of the lowest tops. DFT tried 4 of the lowest paths, and a lower one may exist. Moves between sites and conformers are taken to be faster than the step. One calculator jumped between all these structures, which is the likely cause of any warning on its trajectory's energy.", "known_errors": ["Against 15 barriers of small molecules on Ru, Rh, Ir and NiAl, derived from measurements (three are those of functionals that match molecular beams, one of them RPBE), the mean absolute error was 0.41 eV (46% of the mean size) in rev-vdW-DF2, 0.50 (55%) in r²SCAN+rVV10, 0.35 (39%) in optB88-vdW and 0.16 (18%) in RPBE. On average rev-vdW-DF2 put the 7 from the gas 0.56 eV (77%) too low, the 5 splittings on the surface 0.29 eV (31%) too low and the 3 recombinations 0.28 eV (22%) too high. In rev-vdW-DF2, 29 differences between them of over 0.2 eV (0.87 on average) were 58% off, and 86% had the right sign. So rev-vdW-DF2 missed our pass mark (0.2 eV and 25%, with differences under 50% off and 85% right in sign). RPBE met it. Trends between faces are barely tested. No measured case had a halogen, a precursor or a large ligand, or was on Mo or a silicide.", "A random 162 steps were searched again on PET-MAD alone, about three times as hard and from another seed. In rev-vdW-DF2 its top was over 0.1 eV lower (about 14% of a typical barrier) in 24, and that much higher in 11. Only 10 of the lower ones were converged saddles that lead to the products, and those were at most 0.5 eV lower.", "As a test of the program alone, VASP made r²SCAN+rVV10 single points on the same structures for 1099 steps of smaller fragments without spin. Its barriers differed from our DFT code's by a mean 0.004 eV (0.6% of their mean size), and by at most 0.03."], "outcome": "The top is a saddle that was converged on DFT's forces, with a negative curvature along its mode. DFT relaxations from its two sides gave the structures before and after it. Those could stop at 0.05 eV/Å, so either may be a shelf and no true minimum.", "top_above_the_reactants_eV": {"rev-vdW-DF2": 0.35, "r²SCAN+rVV10": 0.36, "optB88-vdW": 0.38, "RPBE": 0.35, "range": "0.03 eV, 8% of their mean size (0.03 eV without RPBE)"}, "reaction_energy_eV": {"rev-vdW-DF2": -0.69, "r²SCAN+rVV10": -0.77, "optB88-vdW": -0.66, "RPBE": -0.68, "range": "0.11 eV, 16% of their mean size (0.11 eV without RPBE)", "signs": "agree"}, "rates": {"about": "By transition-state theory, at kT/h over the highest in free energy of the top and the two sides, with no tunnelling, diffusion or count of equivalent paths. Where two fragments meet, a constant is per site, and is to be multiplied by both coverages. The adsorbate's atoms vibrate harmonically on a rigid slab, with imaginary modes and those under 50 cm⁻¹ raised to that, which understates the entropy of what is loosely bound.", "°C": [200, 300, 400], "forward": {"rev-vdW-DF2_zero_point_change_to_the_top_eV": -0.15, "rev-vdW-DF2_prefactor_over_the_top_at_300_°C_per_s": "1.5e+13", "log10_rate_constant_per_s": {"rev-vdW-DF2": [10.9, 11.4, 11.8], "r²SCAN+rVV10": [10.8, 11.3, 11.7], "optB88-vdW": [10.6, 11.1, 11.5], "RPBE": [10.9, 11.4, 11.7], "range": [0.3, 0.3, 0.3], "range_without_RPBE": [0.3, 0.3, 0.3]}}, "backward": {"rev-vdW-DF2_zero_point_change_to_the_top_eV": -0.01, "rev-vdW-DF2_prefactor_over_the_top_at_300_°C_per_s": "1.4e+13", "log10_rate_constant_per_s": {"rev-vdW-DF2": [2.1, 4.1, 5.5], "r²SCAN+rVV10": [1.1, 3.3, 4.8], "optB88-vdW": [2.1, 4.1, 5.5], "RPBE": [2.2, 4.2, 5.6], "range": [1.1, 0.9, 0.8], "range_without_RPBE": [1.0, 0.8, 0.7]}}}, "in_rev-vdW-DF2": {"apart": {"CHCHCHCHCHO*": "C to 3 Mo; H to 1 Mo; C to 1 Mo; C to 2 Mo (×3); O to 2 Mo", "CHCCHCHCHO*": "C to 3 Mo (×3); C to 1 Mo (×2); H to 1 Mo; O to 2 Mo", "H*": "H to 3 Mo"}, "along_the_path": {"before": {"eV_against_the_top_on_the_structures_mesh": -0.07, "parting_C3–H4_Å": 1.18, "bonded": "C to 3 Mo; C to 2 Mo (×2); H to 1 Mo; C to 1 Mo (×2); O to 2 Mo"}, "top": {"eV_against_the_top_on_the_structures_mesh": 0.0, "parting_C3–H4_Å": 1.42, "bonded": "C to 3 Mo; C to 2 Mo (×2); H to 1 Mo; C to 1 Mo (×2); O to 2 Mo"}, "after": {"eV_against_the_top_on_the_structures_mesh": -1.05, "parting_C3–H4_Å": 3.1, "bonded": "C to 3 Mo (×2); H to 3 Mo; C to 1 Mo (×2); C to 2 Mo; O to 3 Mo"}}, "at_the_top": {"bonds_to_the_slab_Å": {"C1–Mo(s)": [2.21, 2.29, 2.35], "C3–Mo(s)": [2.14, 2.25], "H4–Mo(s)": [1.82], "C5–Mo(s)": [2.22], "C7–Mo(s)": [2.48, 2.56], "C9–Mo(s)": [2.23], "O11–Mo(s)": [2.14, 2.22]}, "own_bonds_Å": {"C1–C3": 1.46, "C3–C5": 1.44, "C5–C7": 1.47, "C7–C9": 1.44, "C9–O11": 1.4}, "bader_charge_e": -2.08, "bader_charges_e": {"C1": -0.62, "C3": -0.4, "C5": -0.14, "C7": -0.2, "C9": 0.31, "O11": -1.1}, "work_function_eV": {"clean": 4.84, "with_it": 4.32}, "d_band_centre_of_the_bonded_atoms_when_clean_eV": -0.21, "largest_move_of_a_slab_atom_Å": 0.15, "wavenumbers_cm-1": "705i 127 188 246 260 300 334 371 435 468 478 503 568 632 686 693 711 800 817 910 940 1027 1053 1162 1180 1287 1315 1345 1643 2868 2936 3050 3066", "structure_Å": "C1 0.00 0.00 1.63; H2 -0.49 0.31 2.57; C3 1.42 -0.33 1.68; H4 2.29 0.79 1.69; C5 2.27 -1.37 2.21; H6 1.86 -2.18 2.82; C7 3.72 -1.18 2.09; H8 4.09 -0.20 2.44; C9 4.77 -2.18 2.12; H10 5.60 -2.10 2.81; O11 4.54 -3.48 1.65; Mo(s) -0.44 -1.50 0.06; Mo(s) -1.31 1.08 0.08; Mo(s) 1.41 1.15 0.13; Mo(s) 2.30 -1.53 0.00; Mo(s) 5.06 -1.46 0.03; Mo(s) 3.19 -4.07 0.10; Mo(s) 5.97 -4.11 0.08"}}, "run_times": ["a search for a fragment's poses with the learned potential PET-MAD (75 atoms): 353 s on 16 vCPUs (AMD EPYC).", "a search for a step's saddles with the learned potential PET-MAD (75 atoms): 517 s on 16 vCPUs (AMD EPYC).", "rev-vdW-DF2 search for a saddle and its ends in our DFT code, with the learned potential PET-MAD choosing the steps, 2 runs (75 atoms): 591 to 774 s each on 16 vCPUs (AMD EPYC).", "rev-vdW-DF2 relaxation of a slab in our DFT code (64 atoms): 29 s on 16 vCPUs (AMD EPYC).", "rev-vdW-DF2 single point on a slab in our DFT code, with a search for lower electronic states, 3 runs (64 to 75 atoms): 19 to 333 s each on 16 vCPUs (AMD EPYC).", "r²SCAN+rVV10 single point on a slab in our DFT code, with a search for lower electronic states, 2 runs (64 to 75 atoms): 123 to 209 s each on 16 vCPUs (AMD EPYC).", "optB88-vdW single point on a slab in our DFT code, with a search for lower electronic states, 2 runs (64 to 75 atoms): 37 to 52 s each on 16 vCPUs (AMD EPYC).", "RPBE single point on a slab in our DFT code, with a search for lower electronic states, 2 runs (64 to 75 atoms): 32 to 52 s each on 16 vCPUs (AMD EPYC).", "searches for saddles and their ends with a learned potential, and not DFT (75 atoms): 17 s on one shared H100.", "rev-vdW-DF2 force constants of an adsorbate by finite differences in our DFT code, 2 runs (75 atoms): 502 to 612 s each on 16 vCPUs (AMD EPYC)."]}